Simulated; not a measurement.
{"formula": "Ba3Hf2VO9", "space_group": "C2/m", "property": "refractive index and optical absorption", "method": {"name": "r²SCAN+U by independent particles, moved to HSE06's gap, without excitons, local fields, phonons or spin–orbit coupling", "program": "dft", "known_error": "We have no test on magnets, and in our tests on 54 other crystals with direct gaps over 1.2 eV, it missed the refractive index measured below the gap by 3% on average."}, "notes": ["The onsets share the error of HSE06's gap. In our tests on seven magnetic oxides of Ti or V, HSE06's gap was 0.9 to 2.2 eV wider than the measured one.", "The remaining notes are on the crystal's structure and ground state.", "r²SCAN+U can choose the wrong magnetic order, or give one to a crystal that really has none.", "A U can give moments to a compound with one d electron that really has none, as it does the metal SrVO₃, and VO₂, whose ions really pair.", "With a U, an order of the d orbitals can distort a crystal far more than it really does."], "caution": "Some of these results are doubtful; see the notes after them.", "structure": {"cell": {"a": 9.992, "b": 5.828, "c": 7.106, "beta": 90.89}, "sites": [["Ba", "2a", 0, 0, 0], ["Ba", "4i", 0.3341, 0, 0.3368], ["Hf", "4i", 0.334, 0, 0.8273], ["V", "2c", 0, 0, 0.5], ["O", "2b", 0, 0.5, 0], ["O", "4e", 0.25, 0.25, 0], ["O", "4i", 0.1534, 0, 0.6578], ["O", "8j", 0.0846, 0.2452, 0.3398]], "relaxed_in": "r²SCAN+U (U = 1 eV on V)", "starting_structure": "a calculated one from the Alexandria database"}, "values": {"refractive_index_at_long_wavelengths": 2.09, "electronic_permittivity": 4.37, "refractive_index_at_589_nm": 2.14, "refractive_index_at_589_nm_by_polarisation": {"at 35° from c": 2.11, "along b": 2.12, "at 36° from a": 2.19}, "birefringence_at_long_wavelengths": 0.067, "birefringence_at_589_nm": 0.082, "abbe_number": 29, "onset_of_direct_absorption_at_1_per_μm_eV": 4.06, "onset_above_band_gap_eV": 1.36, "onset_of_direct_absorption_at_10_per_μm_eV": 4.41, "direct_absorption_at_589_nm_per_μm": 0, "efficiency_of_an_ideal_solar_cell_0.5_μm_thick_by_direct_absorption_percent": 0.4}, "ground_state": {"method": "r²SCAN+U", "program": "dft", "energy_above_hull_meV_per_atom": 33, "magnetic_order": "antiferromagnetic"}, "notes_on_the_results": {"notes": ["Every transition is moved up by 1.55 eV, which makes the least direct gap 2.75 eV, as in HSE06. The band gap in HSE06 is 2.69 eV, and without phonons nothing is absorbed between the two.", "The transition across r²SCAN+U's least direct gap is forbidden or nearly so: its Kane energy 2|p|²/m is under 0.01 eV. No transition at that point up to 3.0 eV higher has a mean Kane energy of 1 eV.", "Direct absorption that is under 1 per μm, but can still matter in a thick piece, begins at the least direct gap of 2.75 eV.", "Some polarisation reaches 1 per μm at 4.01 eV, and at 4.15 eV all of them do, a spread of 0.15 eV. The first polarisation lies at 35° from a and the last at 46° from b, 88° apart.", "Up to 10 eV, the mean ε₂, smoothed, has peaks of 2.4 at 5.1 eV, 2.0 at 5.9 eV and 6.8 at 8.6 eV.", "Sunlight (AM1.5G) offers 4.1 mA/cm² above the band gap of 2.69 eV, of which a film 500 nm thick on a mirror, with no reflection at its front, absorbs 0.2 by direct transitions. With only the radiative loss of a perfect absorber with that gap, a film's efficiency would be 0.4%. That is as uncertain as the absorption near the edge.", "The shift exceeds the gap that it corrects, so the strength of the absorption near the edge is uncertain. Where that absorption is strong, the index is uncertain too, even at long wavelengths. In a magnet one shift for all transitions is crude, and those within an ion's own shell, which colour many such crystals, are missing.", "The remaining notes are on the crystal's structure and ground state.", "The crystal's relaxation began in space group P-3m1 with 15 atoms in the primitive cell, and didn't keep that symmetry.", "The lowest calculated mixture of competing phases rests on the fitted energy of V, with which that metal's compounds are usually off by 0.1 eV for each of its atoms, and seldom by over 0.3. Alloys and other metal-rich compounds of V are left out in r²SCAN+U, and one of them might lower the mixture."]}, "run_times": {"this_property": ["HSE06 single point with band energies (30 atoms, 18 k-points, bands at 7 k-points, spin-polarised): 3.6 min on 16 vCPUs (AMD EPYC).", "r²SCAN+U single point with independent-particle optics, 2 runs (30 atoms, 120 k-points, spin-polarised): 3.7 min (1 k-point for the optics, 99 empty bands) and 2.2 h (149 empty bands) on 16 vCPUs (AMD EPYC).", "Together these used 37 vCPU-hours."]}}